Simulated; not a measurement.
{"formula": "Ti6ZnGa", "space_group": "P4/mmm", "property": "relaxed structure and formation energy", "method": {"name": "r²SCAN", "program": "dft", "known_error": "On alloys and other crystals with few anions or none in our tests, it missed measured formation enthalpies by 0.05 eV per atom and volumes by 1.5% on average. Its competing phases and elements may have used any of our builds. Put on one zero, their energies agreed within 0.13 meV per atom in nine of ten, but about one magnetic run in fifty ended in another state."}, "notes": ["A learned potential took the relaxation's first steps, and DFT finished it. No distortion of lower symmetry was looked for, except any that an order of spins or orbitals brings, so the crystal may be unstable against one.", "The hull is built from a list of measured and predicted phases of these elements, in the same method. Most of those were relaxed by a learned potential and then loosely by DFT, which in a few left the potential's cell as it was.", "In our tests the cohesive energies of 22 transition metals missed by 0.4 eV per atom on average, and a compound carries its elements' errors in proportion.", "The states at the Fermi level are averaged over about 0.1 eV.", "A label such as Ti1 counts that element's sites, in the structure's order.", "The formation energy is relative to ω-Ti (lower in r²SCAN than its usual form), hcp Zn and α-Ga.", "r²SCAN can give a metal moments that are too large, or that the real one lacks, and can choose the wrong order."], "caution": "Some of these results are doubtful; see the notes after them.", "structure": {"cell": {"a": 4.026, "c": 7.979}, "sites": [["Ti", "1a", 0, 0, 0], ["Ti", "1b", 0, 0, 0.5], ["Ti", "4i", 0, 0.5, 0.2505], ["Zn", "1c", 0.5, 0.5, 0], ["Ga", "1d", 0.5, 0.5, 0.5]], "relaxed_in": "r²SCAN", "before_relaxation": {"source": "a calculated one from the Alexandria database", "space_group": "P4/mmm", "cell": {"a": 4.019, "c": 8.02}, "sites": [["Ti", "1a", 0, 0, 0], ["Ti", "1b", 0, 0, 0.5], ["Ti", "4i", 0, 0.5, 0.2506], ["Zn", "1c", 0.5, 0.5, 0], ["Ga", "1d", 0.5, 0.5, 0.5]]}}, "values": {"formation_energy_eV_per_atom": -0.23, "energy_above_hull_meV_per_atom": 10, "cohesive_energy_eV_per_atom": 4.28, "band_gap_eV": 0.0, "states_at_fermi_level_per_eV_per_atom": 0.84, "unenhanced_sommerfeld_coefficient_mJ_per_K2_per_mol_of_atoms": 1.98, "density_g_per_cm3": 5.42, "volume_Å3_per_atom": 16.16, "magnetic_order": "antiferromagnetic", "kind_of_order_is_decided_in_this_method": true, "net_moment_μB_per_formula_unit": 0.0, "dimensions_of_bonding": 3, "is_polar": false, "nearest_neighbours_Å": {"Ti–Ga": 2.83, "Ti–Ti": 2.83, "Ti–Zn": 2.84}, "neighbours": {"Ti1": "8 Ti at 2.84 Å and 4 Zn at 2.85 Å [cuboctahedron]", "Ti2": "8 Ti at 2.83 Å and 4 Ga at 2.85 Å [cuboctahedron]", "Ti3": "8 Ti (2 at 2.83, 2 at 2.84 and 4 at 2.85 Å), 2 Ga at 2.83 Å and 2 Zn at 2.84 Å [cuboctahedron]", "Zn": "12 Ti (8 at 2.84 and 4 at 2.85 Å) [cuboctahedron]", "Ga": "12 Ti (8 at 2.83 and 4 at 2.85 Å) [cuboctahedron]"}, "shortest_distances_of_other_pairs_Å": {"Zn–Ga": 3.99}, "lowest_mixture_of_other_formulas": [{"formula": "Ti3Ga", "space_group": "P6_3/mmc", "share_of_atoms": 0.5, "formation_energy_eV_per_atom": -0.346, "structure_is_from": "the Materials Project"}, {"formula": "Ti2Zn", "space_group": "I4/mmm", "share_of_atoms": 0.375, "formation_energy_eV_per_atom": -0.18, "structure_is_from": "the Materials Project"}, {"formula": "Ti", "share_of_atoms": 0.125}], "energy_above_that_mixture_meV_per_atom": 10}, "notes_on_the_results": {"notes": ["Another structure of this formula, one from OQMD in space group Pm-3, lies 4 meV per atom below the crystal, which counts as a tie, and has nearly the same volume."]}, "run_times": {"relaxation_and_ground_state": ["The learned potential PET-MAD, first guess at the structure, which DFT may not use (8 atoms): 17 s on 4 vCPUs (AMD EPYC).", "r²SCAN single point, 13 runs (8 atoms): from 9 s (294 k-points, light settings) to 44 s (648 k-points, spin-polarised) on 4 vCPUs (Intel Xeon), summing to 4.3 min.", "r²SCAN single point (16 atoms, 196 k-points, spin-polarised, light settings): 13 s on 16 vCPUs (Intel Xeon).", "r²SCAN relaxation, 5 runs (8 atoms, 294 k-points, spin-polarised): from 10 s to 13 s (both of those: 4 steps) on 16 vCPUs, summing to 60 s.", "r²SCAN single point with band energies (8 atoms, 648 k-points, bands at 160 k-points, spin-polarised): 19 s on 16 vCPUs (Intel Xeon).", "Together these used 43 vCPU-minutes."]}}